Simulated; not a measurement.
{"material": "amorphous SiO₂/largely crystalline HfO₂ with an oxide layer of 50% Nd and 50% Sc, at 3.6×10¹⁴ cations/cm²", "family": "thinner and thicker dipole layers between amorphous silica and largely crystalline hafnia", "design": {"dopant": "Sc", "codopant": "Nd", "share": 50, "cations": 4}, "added_cations_1e14_per_cm2": {"Nd": 1.81, "Sc": 1.81}, "method": "Learned potentials made this structure. NEP89 quenched the two films, and PET-MAD relaxed them, and then, with every mass set to 25 u, melted the middle of the stack at 5000 K, held it at 3200 K for 4.5 ps, cooled it to 1400 K in 9 ps and then to 100 K, and relaxed it. r²SCAN in our DFT code at 500 eV (PAW, Γ point, dipole correction) then relaxed it for up to 12 steps, towards 0.12 eV/Å. Atoms tagged 0 stayed where the potentials put them, and those tagged 2 moved as one body. The undoped stacks' and crystalline oxides' values were calculated beforehand in our DFT code, with the same PAW files. A threshold shift is the vacuum step of a blank, which is the same stack with a layer of HfO₂, less this stack's. The learned potential is poor for open 4f shells, so it melted La in place of Nd, and only the DFT relaxation tells the two apart. There Nd is trivalent, with its 4f electrons held in the core, so their levels are left out of the gap. The blank's layer has as many cations as this one. What HSE06 adds to the blank is taken from a blank with eight. No cell was tested for whether bonds still join the silica to the hafnia.", "check_against_measurements": "At this dose the method failed its check. With La, Al and Y, mean shifts from the blank were 0.165 V off, where predicting no shift gives 0.166, though the three came out in the measured order. From the stack with no layer, which wasn't the check's zero, they were 0.05 V off. The measured values were interpolated or scaled from other doses, and the other elements and quantities are unchecked at this one. No measured shift was compared for Nd. Measured with Sc alone, in other stacks: −0.05 V for a whole film of its oxide, with fixed charge taken out (Adachi et al., ECS Transactions 11(4), 157, 2007).", "limits": "There is no silicon channel, gate metal or fixed charge, and the layer was put at the interface by hand. The potentials have no explicit long-range electrostatics. PET-MAD's energies favour large dipoles more than r²SCAN's do, so it probably exaggerates differences between layers. The slab's free faces can set its gap. The melt's height is fixed by an assumed volume for each oxide, which the added thickness mostly repeats.", "note": "This is one small glass. Its step scatters from glass to glass by 0.6 to 1.2 V, depending on the layer, so only the mean of many is a prediction. A state's shares are as our DFT code divides it among the atoms, and another division would give other shares.", "caution": "Some of these results are doubtful; see the notes after them.", "zero_of_the_shifts": "The blank only adds HfO₂ to HfO₂, which should shift nothing, yet its vacuum step lies 0.21 ± 0.05 V from that of the stack with no layer, for an unknown cause. So the zero of these shifts is unsure by about that much, and those from the blank were mostly more negative than the measured ones.", "threshold_shift_of_all_cells_V": {"mean": -0.239, "standard_error": 0.07, "cells": 127, "mean_from_the_stack_with_no_layer": -0.028}, "r2SCAN": {"vacuum_step_hafnia_less_silica_eV": -1.619, "slab_gap_eV": 4.24, "highest_filled_state_shares": {"O": 0.95, "Si": 0.01, "Hf": 0.03, "Nd": 0.0, "Sc": 0.01}, "lowest_empty_state_shares": {"O": 0.39, "Si": 0.0, "Hf": 0.61, "Nd": 0.0, "Sc": 0.0}, "threshold_shift_V": 1.294, "largest_force_left_eV_per_angstrom": 1.005, "dopants": {"Nd": {"effective_coordination_number": 4.71, "oxygen_bond_angstrom": 2.347, "share_of_its_oxygens_on_Si": 0.5, "share_of_its_oxygens_on_Hf": 0.5}, "Sc": {"effective_coordination_number": 4.17, "oxygen_bond_angstrom": 2.027, "share_of_its_oxygens_on_Si": 0.38, "share_of_its_oxygens_on_Hf": 0.75}}, "Si_O_Si_bridges": 42, "oxygens_on_one_Si": 12, "O_O_bonds": 0}, "structure_from_the_learned_potentials": {"cell_angstrom": [10.5, 10.5, 28.0], "elements": "O Si O O O O Si O O O Si O O O Si O O Si O Si O Si O O O Si O Si Si O Si Si O O O O Si O O O O O Si O O O O O Si Si Si Si O O O O O O O O Si O O Si Si Si O O Si O Si O Hf O O O Hf Hf Hf O O O Hf Hf O O O Hf Hf O O Hf O O O O Hf O O Hf Hf Hf O O O O O O Hf O Hf O O O O O Hf O Hf Hf O Hf O Hf O O O O O O Hf O Hf O O O O O Hf Hf O O O O O O O Nd O Sc Nd Sc O O", "tags": "1010111101100101101110101000101111011100001000010010101001000001011011002222222111221221121211111221122211222111212121212121212122112212121112111111111111", "positions_angstrom": [[2.433, 6.934, 13.798], [9.276, 6.598, 8.809], [0.854, 3.366, 11.224], [2.996, 5.014, 5.092], [7.183, 1.642, 11.197], [3.837, 5.155, 15.28], [0.516, 2.453, 18.326], [9.925, 7.872, 14.024], [1.563, 6.036, 6.823], [8.515, 6.234, 10.201], [9.487, 9.255, 13.242], [9.256, 2.443, 7.376], [2.486, 1.594, 8.816], [5.438, 1.956, 13.074], [8.118, 1.306, 7.266], [6.026, 10.091, 12.236], [2.423, 4.228, 13.247], [5.619, 5.34, 8.363], [2.137, 0.247, 10.99], [3.223, 0.555, 9.863], [7.118, 5.656, 12.361], [3.418, 9.474, 7.346], [0.304, 9.875, 12.55], [8.483, 7.932, 8.291], [1.502, 1.737, 13.136], [4.455, 5.193, 5.795], [5.246, 6.572, 5.432], [1.819, 4.564, 6.159], [5.729, 1.128, 11.723], [4.248, 5.209, 7.453], [1.691, 0.21, 12.546], [10.4, 2.935, 10.014], [8.936, 0.154, 17.055], [10.274, 3.745, 13.588], [0.328, 7.123, 8.755], [6.272, 7.858, 13.474], [6.781, 8.67, 12.135], [4.61, 5.663, 12.952], [0.644, 3.569, 8.664], [4.739, 2.2, 7.509], [10.146, 8.079, 6.381], [4.772, 8.794, 6.77], [7.005, 6.202, 10.787], [6.522, 4.073, 7.844], [7.016, 1.912, 6.232], [3.622, 9.763, 8.949], [6.17, 6.789, 7.891], [4.574, 1.14, 10.594], [5.922, 2.996, 6.753], [5.887, 7.631, 6.517], [8.189, 1.89, 9.973], [8.675, 8.676, 6.865], [2.807, 10.05, 13.466], [8.685, 10.321, 6.914], [9.788, 1.362, 10.036], [0.257, 4.085, 6.056], [2.465, 3.141, 6.681], [6.394, 7.716, 10.888], [2.119, 8.528, 7.199], [7.323, 1.287, 8.68], [10.026, 3.853, 7.51], [3.101, 0.407, 6.613], [5.366, 3.873, 5.493], [3.208, 5.547, 13.84], [0.922, 7.451, 7.262], [6.036, 6.252, 13.483], [8.786, 3.444, 10.036], [9.201, 5.213, 7.91], [1.106, 3.283, 12.843], [5.871, 5.347, 9.97], [3.167, 1.871, 7.361], [7.318, 8.254, 6.027], [9.667, 2.365, 21.378], [8.312, 9.369, 22.839], [3.061, 5.865, 22.849], [8.311, 5.864, 22.84], [9.68, 5.864, 21.372], [7.01, 4.112, 22.478], [9.679, 9.366, 21.37], [6.813, 9.278, 18.971], [8.954, 4.552, 16.981], [4.933, 9.671, 15.487], [1.765, 7.614, 22.479], [7.016, 7.615, 22.47], [1.604, 5.796, 18.992], [8.253, 0.629, 20.888], [5.862, 2.367, 22.907], [8.007, 4.143, 18.709], [7.899, 7.558, 18.651], [3.003, 4.107, 20.898], [4.122, 2.3, 19.205], [1.757, 0.617, 22.486], [0.882, 1.01, 17.662], [3.763, 0.433, 17.386], [9.304, 5.843, 19.245], [6.519, 7.675, 17.041], [5.25, 9.23, 17.491], [0.609, 2.365, 22.908], [5.532, 4.112, 21.094], [5.119, 2.163, 17.356], [2.919, 4.176, 18.851], [4.427, 5.865, 21.376], [0.284, 4.112, 21.096], [5.872, 5.87, 22.898], [3.857, 2.043, 15.542], [9.536, 2.455, 19.042], [3.016, 7.617, 20.894], [5.531, 0.619, 21.094], [4.415, 2.366, 21.385], [6.914, 2.473, 18.588], [2.576, 0.549, 18.938], [4.08, 5.905, 19.265], [5.873, 9.364, 22.9], [1.301, 9.575, 15.774], [5.542, 7.617, 21.082], [4.079, 9.253, 19.243], [7.01, 0.618, 22.477], [6.341, 0.484, 17.244], [4.427, 9.367, 21.378], [0.025, 9.464, 17.48], [3.053, 2.368, 22.867], [2.718, 7.543, 18.786], [8.254, 4.106, 20.89], [5.279, 5.975, 16.867], [0.62, 5.868, 22.903], [0.368, 5.846, 15.538], [3.061, 9.368, 22.85], [6.325, 2.794, 15.704], [0.283, 0.619, 21.095], [3.002, 0.629, 20.899], [0.108, 5.814, 17.576], [3.986, 7.496, 17.163], [1.758, 4.112, 22.485], [8.304, 2.367, 22.858], [1.321, 7.491, 17.172], [0.294, 7.616, 21.085], [6.393, 5.664, 14.956], [8.267, 7.617, 20.885], [7.896, 0.495, 18.674], [1.128, 7.668, 15.06], [9.36, 9.419, 19.26], [0.619, 9.362, 22.901], [6.752, 5.66, 18.405], [1.672, 2.426, 19.472], [8.385, 8.822, 12.1], [1.539, 9.318, 18.915], [8.762, 10.296, 14.196], [8.943, 5.092, 14.677], [4.47, 4.139, 17.474], [4.855, 3.294, 14.506], [6.828, 0.501, 14.89], [3.171, 0.106, 15.311], [9.353, 7.64, 17.289], [1.027, 3.802, 17.56]]}, "structure_after_r2SCAN": {"cell_angstrom": [10.5, 10.5, 28.0], "elements": "O Si O O O O Si O O O Si O O O Si O O Si O Si O Si O O O Si O Si Si O Si Si O O O O Si O O O O O Si O O O O O Si Si Si Si O O O O O O O O Si O O Si Si Si O O Si O Si O Hf O O O Hf Hf Hf O O O Hf Hf O O O Hf Hf O O Hf O O O O Hf O O Hf Hf Hf O O O O O O Hf O Hf O O O O O Hf O Hf Hf O Hf O Hf O O O O O O Hf O Hf O O O O O Hf Hf O O O O O O O Nd O Sc Nd Sc O O", "tags": "1010111101100101101110101000101111011100001000010010101001000001011011002222222111221221121211111221122211222111212121212121212122112212121112111111111111", "positions_angstrom": [[2.056, 6.551, 14.108], [9.276, 6.598, 8.809], [0.835, 3.339, 11.236], [2.996, 5.014, 5.092], [7.129, 1.555, 11.192], [3.88, 4.888, 15.316], [-0.069, 1.876, 18.359], [9.753, 8.1, 13.885], [1.563, 6.036, 6.823], [8.48, 6.223, 10.174], [9.232, 9.49, 13.196], [9.256, 2.443, 7.376], [2.486, 1.594, 8.816], [5.397, 1.797, 13.135], [8.118, 1.306, 7.266], [5.856, 9.978, 12.234], [2.52, 4.095, 13.269], [5.619, 5.34, 8.363], [2.054, 0.116, 10.943], [3.17, 0.525, 9.872], [7.025, 5.55, 12.247], [3.418, 9.474, 7.346], [-0.041, 10.317, 12.542], [8.483, 7.932, 8.291], [1.751, 1.689, 13.049], [4.455, 5.193, 5.795], [5.246, 6.572, 5.432], [1.819, 4.564, 6.159], [5.68, 1.039, 11.735], [4.248, 5.209, 7.453], [1.54, 0.161, 12.483], [10.384, 2.918, 10.017], [8.387, -0.394, 17.106], [10.317, 3.477, 13.669], [0.328, 7.123, 8.755], [6.429, 7.784, 13.481], [6.742, 8.622, 12.093], [4.512, 5.944, 13.079], [0.644, 3.569, 8.664], [4.739, 2.2, 7.509], [10.146, 8.079, 6.381], [4.772, 8.794, 6.77], [6.962, 6.167, 10.745], [6.522, 4.073, 7.844], [7.016, 1.912, 6.232], [3.622, 9.763, 8.949], [6.17, 6.789, 7.891], [4.495, 1.124, 10.642], [5.922, 2.996, 6.753], [5.887, 7.631, 6.517], [8.174, 1.849, 9.996], [8.675, 8.676, 6.865], [2.38, 9.699, 13.437], [8.685, 10.321, 6.914], [9.778, 1.342, 10.006], [0.257, 4.085, 6.056], [2.465, 3.141, 6.681], [6.345, 7.676, 10.854], [2.119, 8.528, 7.199], [7.323, 1.287, 8.68], [10.026, 3.853, 7.51], [3.101, 0.407, 6.613], [5.366, 3.873, 5.493], [3.21, 5.448, 13.932], [0.922, 7.451, 7.262], [6.101, 6.156, 13.484], [8.76, 3.413, 10.086], [9.201, 5.213, 7.91], [1.151, 3.19, 12.847], [5.807, 5.318, 9.955], [3.167, 1.871, 7.361], [7.318, 8.254, 6.027], [9.078, 1.796, 21.422], [7.723, 8.799, 22.883], [2.472, 5.295, 22.893], [7.723, 5.295, 22.884], [9.091, 5.294, 21.416], [6.421, 3.543, 22.522], [9.09, 8.796, 21.414], [6.24, 8.739, 19.011], [8.426, 3.885, 17.066], [4.456, 9.058, 15.522], [1.176, 7.045, 22.523], [6.428, 7.046, 22.514], [1.02, 5.245, 18.99], [7.664, 0.059, 20.932], [5.273, 1.797, 22.951], [7.446, 3.549, 18.773], [7.292, 6.992, 18.741], [2.414, 3.538, 20.942], [3.547, 1.722, 19.263], [1.168, 0.047, 22.53], [0.326, 0.444, 17.713], [3.215, -0.076, 17.402], [8.736, 5.273, 19.287], [5.87, 7.047, 17.2], [4.688, 8.697, 17.526], [0.02, 1.796, 22.952], [4.943, 3.543, 21.138], [4.59, 1.622, 17.405], [2.238, 3.57, 18.886], [3.838, 5.296, 21.42], [-0.305, 3.543, 21.14], [5.283, 5.301, 22.942], [3.632, 1.374, 15.456], [8.969, 1.867, 19.104], [2.427, 7.048, 20.938], [4.942, 0.05, 21.138], [3.826, 1.797, 21.429], [6.327, 1.901, 18.687], [2.035, -0.006, 18.967], [3.538, 5.347, 19.192], [5.284, 8.794, 22.944], [0.873, 9.035, 15.918], [4.953, 7.047, 21.126], [3.485, 8.748, 19.293], [6.421, 0.048, 22.521], [5.802, -0.057, 17.254], [3.838, 8.797, 21.422], [-0.542, 8.914, 17.541], [2.464, 1.798, 22.911], [2.066, 7.033, 18.819], [7.665, 3.536, 20.934], [4.566, 5.432, 17.262], [0.031, 5.299, 22.947], [-0.561, 5.528, 15.519], [2.472, 8.798, 22.894], [5.909, 2.402, 15.854], [-0.306, 0.05, 21.139], [2.413, 0.059, 20.943], [-0.549, 5.296, 17.575], [3.339, 7.022, 17.262], [1.17, 3.543, 22.529], [7.715, 1.797, 22.902], [0.687, 6.937, 17.198], [-0.295, 7.046, 21.129], [6.582, 5.301, 14.748], [7.678, 7.048, 20.929], [7.334, -0.065, 18.713], [0.511, 7.201, 15.065], [8.794, 8.9, 19.324], [0.03, 8.793, 22.945], [6.179, 5.047, 18.577], [1.073, 1.864, 19.525], [8.291, 9.003, 11.932], [0.947, 8.769, 18.991], [8.316, 10.386, 14.152], [8.445, 4.019, 14.764], [3.665, 3.508, 17.448], [4.466, 2.873, 14.574], [6.239, 0.06, 14.908], [2.707, -0.5, 15.323], [8.731, 7.127, 17.41], [0.441, 3.227, 17.591]]}, "notes_on_the_results": {"known_limit": "Where our DFT code holds a lanthanide's 4f shell in the core, it uses pslibrary's PAW files with an added f projector. That projector was set by agreement with VASP, so a repeat in VASP isn't wholly independent. "}, "run_times": ["melt and quench of 2 cells with the learned potential PET-MAD, 64 runs (154 atoms): 2,997 to 4,966 s each on 4 vCPUs (AMD EPYC, Intel Xeon).", "r²SCAN relaxation in our DFT code, 128 runs (154 atoms): 98 to 805 s each on 16 vCPUs (AMD EPYC, Intel Xeon).", "HSE06 single point in our DFT code, 4 runs (154 atoms): 372 to 585 s each on 16 vCPUs (AMD EPYC)."]}